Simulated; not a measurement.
{"formula": "Li2Fe5(PO4)4", "space_group": "P-1", "property": "magnetic ground state among collinear orders", "method": {"name": "r²SCAN+U (U = 2.5 eV on Fe)", "program": "dft", "known_error": "On oxides and halides with a U in our tests, it told rightly whether a magnet has a net moment or is an antiferromagnet in 158 of 184, missed measured ordered moments by 0.3 μB on average, and gave an order to 10 of 11 that really have none. Its competing phases and elements may have used any of our builds. Put on one zero, their energies agreed within 0.13 meV per atom in nine of ten, but about one magnetic run in fifty ended in another state."}, "notes": ["The moments are spins alone, and a site's is that within a sphere whose radius is about 0.4 of its atom's shortest bond.", "A label such as Fe1 counts that element's sites, in the structure's order.", "In our tests on oxides, the gap in r²SCAN with a U missed measured ones by 0.5 eV on average, and was about as often too wide as too narrow."], "caution": "Some of these results are doubtful; see the notes after them.", "structure": {"cell": {"a": 5.14, "b": 8.084, "c": 8.451, "alpha": 112.5, "beta": 89.6, "gamma": 103.1}, "sites": [["Li", "2i", 0.4328, 0.9131, 0.7547], ["Fe", "1a", 0, 0, 0], ["Fe", "2i", 0.0952, 0.2414, 0.7889], ["Fe", "2i", 0.3633, 0.6032, 0.345], ["P", "2i", 0.1099, 0.2126, 0.4175], ["P", "2i", 0.3715, 0.6991, 0.9877], ["O", "2i", 0.136, 0.0427, 0.2549], ["O", "2i", 0.1839, 0.7937, 0.5465], ["O", "2i", 0.2271, 0.6696, 0.142], ["O", "2i", 0.232, 0.8099, 0.9187], ["O", "2i", 0.2517, 0.3855, 0.3924], ["O", "2i", 0.2686, 0.2007, 0.5676], ["O", "2i", 0.343, 0.1776, 0.9337], ["O", "2i", 0.3727, 0.5133, 0.8479]], "relaxed_in": "r²SCAN+U (U = 2.5 eV on Fe)", "starting_structure": "a calculated one from the Materials Project"}, "values": {"magnetic_order": "antiferromagnetic", "kind_of_order_is_decided_in_this_method": true, "net_moment_μB_per_formula_unit": 0.0, "site_moments_μB": {"Fe1": [3.47, -3.47], "Fe2": [3.34, -3.34], "Fe3": [3.34, -3.34], "O1": [0.04, -0.04], "O3": [0.06, -0.06], "O4": [0.03, -0.03], "O5": [0.04, -0.04], "O7": [0.05, -0.05]}, "list_of_orders": [{"order": "the ground state's order (spins opposed in none of the Fe1–Fe2 pairs at 3.07 Å, all of the Fe2–Fe3 pairs at 3.17 Å, none at 3.30 Å, all of the Fe3–Fe3 pairs at 4.01 Å and all of the Fe2–Fe3 pairs at 4.50 Å)", "energy_meV_per_magnetic_atom": -4.8}, {"order": "spins opposed in none of the Fe1–Fe2 pairs at 3.07 Å, all of the Fe2–Fe3 pairs at 3.17 Å, none at 3.30 Å, all of the Fe3–Fe3 pairs at 4.01 Å and none of the Fe2–Fe3 pairs at 4.50 Å", "energy_meV_per_magnetic_atom": -4.7}, {"order": "spins opposed in none of the Fe1–Fe2 pairs at 3.07 Å, all of the Fe2–Fe3 pairs at 3.17 Å, none at 3.30 Å, none of the Fe3–Fe3 pairs at 4.01 Å and none of the Fe2–Fe3 pairs at 4.50 Å", "energy_meV_per_magnetic_atom": -4.2}, {"order": "spins opposed in all of the Fe1–Fe2 pairs at 3.07 Å, all of the Fe2–Fe3 pairs at 3.17 Å, none at 3.30 Å, all of the Fe3–Fe3 pairs at 4.01 Å and none of the Fe2–Fe3 pairs at 4.50 Å", "energy_meV_per_magnetic_atom": -1.8}, {"order": "parallel spins", "energy_meV_per_magnetic_atom": 0}]}, "ground_state": {"method": "r²SCAN+U", "program": "dft", "energy_above_hull_meV_per_atom": 38}, "notes_on_the_results": {"notes": ["By their coarse meshes of k-points, the list's energies can be several meV off.", "The crystal's relaxation moved far from the starting structure.", "Spins are parallel out to 3.07 Å, and opposed in all of the Fe2–Fe3 pairs at 3.17 Å and in none at 3.30 Å.", "This is the lowest state found from 39 collinear starts. The list's distances and energies, per Fe, are from rougher runs with fewer k-points, on the structure relaxed from parallel spins. With the full k-points, and relaxed only where that promised a gain, this state lies 4.8 meV per Fe below parallel spins. Relaxing this order promised next to no gain, so its structure is the one to which the parallel start relaxed. The list leaves out further states, from −4.1 up.", "The electrons with a U may settle in several states, and this is the lowest that a search found in this cell."]}}